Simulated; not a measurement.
{"material": "amorphous HfAl₂O₅", "defect": "Cu in place of Al", "method": "These results are calculated by density functional theory, in the hybrid HSE06 unless a key names another functional. The film is modelled by 6 periodic cells, with no surface, which were chosen from 8 for a low energy and a wide gap. First the learned potential PET-MAD-S 1.6 quenched them from the melt at about 70 K/ps, with springs to keep hot anions from pairing. r²SCAN then aged each by keeping whichever of over 100 local disturbances lowered it, and r²SCAN+rVV10 relaxed it to zero stress. Plain r²SCAN then relaxed its atoms once more. Each site is a random Al atom of a cell. The film only relaxes about the defect, and isn't melted or annealed with it, so an impurity that was there during growth may be bonded otherwise. Our plane-wave PAW DFT code relaxed each charge at fixed volume and spin, first in r²SCAN (500 eV) from distorted starts and from the neighbouring charges' structures, and then in HSE06 (450 eV) from the best of those, at the k-point (¼, ¼, ¼), with Γ too for the band edges. Spin–orbit coupling and zero-point motion are left out. Charged cells have Kumagai and Oba's correction, and vertical levels that of Gake et al., both in our own code, with the film's dielectric constants from perturbation theory in r²SCAN, at Γ in one to three of its cells.", "known_error": "In our tests, mostly on vacancies, H and main-group guests in oxides and nitrides, a site's thermodynamic level in HSE06 moved by 0.05 eV in VASP at the same structures (root mean square), by 0.2 in a cell four times as large, and by 0.2 with 60% more starts, which moved a mean of six sites by 0.1. Most hardly moved, and a few by 1 eV or more. Those starts moved HSE06's vertical levels by 0.4 eV, and formation energies in both HSE06 and r²SCAN by 0.2, apart from two sites in Si₃N₄. Where we compared them, HSE06's gaps of such cells lay from about 1.5 eV under measured ones (SiO₂ and AlN) to about 1 over (Nb₂O₅), so whether a level near an edge is in a real film's gap isn't settled.", "check_against_measurements": "In HSE06, eleven vertical levels in amorphous oxides were 0.9 eV from measured absorption, photoemission and detrapping energies (root mean square), which misses our bar of 0.6, though an absorption also has the attraction that these leave out. The error in a change was 1.2 eV, against 2.1 for predicting none. HSE06's thermodynamic levels in two silicate glasses failed against redox potentials in melts: under 80% of pairs were in order, and changes were worse than predicting none. A melt compensates each charge and these cells don't, and the errors follow the defect's charge, by about 1 eV for each unit.", "definitions": "A level is the Fermi level at which two relaxed charges are equal in energy, whatever barrier lies between them. A vertical level keeps the atoms of its first charge, and has no attraction between electron and hole. Each method's edges are its own highest filled and lowest empty levels of the same cell with nothing added. They can be tail states, and they and the film's own traps can lie on the miscoordinated atoms that a fast quench leaves. U is the level at which a charge gains an electron less that at which it loses one. It is given only at sites where every carrier is on or beside the defect, and the spin on the Cu changes in both steps with no bond between anions made or broken, so its mean needn't be the difference of the mean levels. A carrier counts as spread if under about half of it lies in a sphere of 15 atoms' volume. So small a cell can't hold a shallow, hydrogen-like state. A state with no unpaired electron is spin-restricted. Each method has its own state of each charge, which is the lowest that it found, except that one with a spread carrier has to be 0.7 eV lower to count, and one with a carrier trapped elsewhere 0.5 eV. Charges that weren't tried can be lower, as the film itself can trap further carriers. A bond is any contact within 0.45 Å of the covalent radii's sum that no third atom bridges at over 80°. Formation energies have the Fermi level at the method's own valence edge, and exchange atoms with fcc Cu and fcc Al. They leave out what the glass itself gained, where undoing the defect shows a gain. If the Cu held all the change, its formal valence would be the charge plus 3. An atom's spin or share is that in its Voronoi cell.", "charges_tried": ["+1", "0", "−1", "−2"], "site": "1 of 6", "place_angstrom": [8.18, 1.33, 3.96], "bonds_of_the_Al_that_was_there_in_r2scan": "O at 1.79, O at 1.82, O at 1.85, O at 1.88, O at 1.89 Å", "the_host_cells_atoms_by_number_of_bonds_in_r2scan": {"Al": {"4": 7, "5": 19, "6": 2}, "Hf": {"5": 1, "6": 4, "7": 8, "8": 1}, "O": {"2": 2, "3": 48, "4": 20}}, "structure_before_relaxing_made_from_the_r2scan_host": {"lattice_angstrom": [[10.701, 0.429, -0.087], [0.432, 10.55, 0.058], [-0.091, 0.06, 11.03]], "positions_angstrom": {"Al1": [1.84, 8.14, 5.42], "Al2": [6.03, 7.65, 1.26], "Al3": [7.5, 6.1, 3.25], "Al4": [4.05, 1.26, 1.24], "Al5": [1.04, 1.0, 4.58], "Al6": [5.02, 3.07, 10.17], "Al7": [5.67, 1.06, 7.17], "Al8": [3.54, 5.79, 11.49], "Al9": [9.41, 4.62, 0.32], "Al10": [4.93, 4.91, 3.36], "Al11": [7.87, 7.43, 9.69], "Al12": [9.04, 1.75, 6.68], "Al13": [6.92, 3.25, 7.72], "Al14": [5.75, 8.58, 8.24], "Al15": [3.57, 0.97, 8.9], "Al16": [7.53, 7.32, 6.59], "Al17": [1.52, 2.68, 6.97], "Al18": [4.56, 9.72, 5.93], "Al19": [3.55, 9.8, 3.42], "Al20": [8.38, 9.15, 2.15], "Al21": [6.75, 5.09, 10.49], "Al22": [5.56, 7.41, 4.66], "Al23": [1.27, 4.99, 5.55], "Al24": [7.17, 3.0, 2.05], "Al25": [10.53, 2.21, 2.16], "Al26": [9.54, 9.46, 4.95], "Al27": [5.02, 1.67, 4.08], "Hf28": [1.59, 10.29, 7.63], "Hf29": [3.28, 8.94, -0.15], "Hf30": [6.68, 10.73, 10.71], "Hf31": [8.6, 4.65, 5.59], "Hf32": [10.26, 10.85, 10.45], "Hf33": [10.01, 4.77, 8.39], "Hf34": [0.98, 8.99, 2.26], "Hf35": [10.34, 6.63, 2.71], "Hf36": [1.98, 3.88, 2.41], "Hf37": [4.54, 4.37, 6.23], "Hf38": [2.85, 7.07, 8.22], "Hf39": [10.35, 7.93, 7.48], "Hf40": [1.39, 2.87, 10.62], "Hf41": [0.49, 6.99, 10.68], "O42": [7.77, 4.12, 0.75], "O43": [2.21, -0.12, 9.38], "O44": [5.91, 6.91, 2.87], "O45": [2.28, 8.47, 3.8], "O46": [3.92, 5.57, 7.66], "O47": [8.78, 2.19, 2.43], "O48": [4.36, 7.45, 0.81], "O49": [1.09, 3.23, 8.57], "O50": [11.25, 6.41, 8.71], "O51": [6.91, 9.18, 9.52], "O52": [6.84, 9.27, 1.28], "O53": [7.34, 1.5, 7.35], "O54": [7.25, 6.62, 4.98], "O55": [9.96, 6.26, 0.68], "O56": [0.4, 1.39, 6.24], "O57": [4.9, 4.82, 10.82], "O58": [1.22, 8.4, 8.51], "O59": [2.63, 2.28, 1.32], "O60": [0.47, 9.01, 6.15], "O61": [5.11, 2.75, 7.21], "O62": [5.61, 2.14, 0.77], "O63": [2.95, 10.68, 4.95], "O64": [8.56, 2.8, 5.08], "O65": [6.7, 4.52, 6.45], "O66": [4.15, 0.7, 2.89], "O67": [4.6, 5.9, 4.83], "O68": [1.1, 2.42, 3.57], "O69": [1.18, 7.02, 1.69], "O70": [2.02, 4.62, 0.33], "O71": [8.42, 10.05, 3.61], "O72": [3.07, 8.68, 6.64], "O73": [6.48, 3.74, 9.33], "O74": [4.26, 8.16, 9.1], "O75": [5.04, 10.22, 7.71], "O76": [9.79, 9.53, 1.17], "O77": [8.03, 0.95, 10.65], "O78": [5.19, 0.65, 5.5], "O79": [3.66, 5.06, 2.17], "O80": [6.91, 6.78, 0.01], "O81": [4.58, 10.53, 11.15], "O82": [8.78, 3.42, 7.53], "O83": [1.17, 5.21, 3.82], "O84": [10.11, 3.74, 10.13], "O85": [3.32, 2.5, 9.88], "O86": [9.06, 6.25, 7.04], "O87": [5.36, 1.34, 9.22], "O88": [10.69, 4.52, 6.23], "O89": [0.11, 0.19, 3.27], "O90": [10.96, 1.52, 0.46], "O91": [6.58, 1.87, 3.36], "O92": [1.4, 6.61, 6.29], "O93": [8.47, 5.59, 9.7], "O94": [8.94, 0.54, 5.42], "O95": [8.76, 8.59, 6.32], "O96": [2.52, 6.86, 10.29], "O97": [2.85, 9.69, 1.76], "O98": [2.57, 1.3, 7.43], "O99": [10.47, 8.35, 3.78], "O100": [6.9, 7.16, 8.23], "O101": [4.43, 3.36, 4.22], "O102": [6.62, 4.52, 2.99], "O103": [9.51, 8.24, 9.44], "O104": [2.5, 3.84, 6.05], "O105": [8.4, 7.4, 2.43], "O106": [5.84, 8.25, 6.37], "O107": [10.1, 0.73, 8.36], "O108": [1.08, 8.97, 11.05], "O109": [10.76, 3.94, 1.51], "O110": [9.09, 5.32, 3.73], "O111": [4.79, 8.92, 4.29], "Cu112": [8.18, 1.33, 3.96]}}, "gap_in_hse06_ev": 5.98, "gap_in_r2scan_ev": 4.72, "levels": [{"charges": "+1/0", "above_valence_edge_in_hse06_ev": 1.11, "below_conduction_edge_in_hse06_ev": 4.87, "above_valence_edge_in_r2scan_ev": 0.4, "notes_on_hse06": ["Here the spin changes on the atoms beside the Cu, and hardly on the Cu itself."]}, {"charges": "0/−1", "above_valence_edge_in_hse06_ev": 2.1, "below_conduction_edge_in_hse06_ev": 3.88, "above_valence_edge_in_r2scan_ev": 1.72}, {"charges": "−1/−2", "above_valence_edge_in_hse06_ev": 4.82, "below_conduction_edge_in_hse06_ev": 1.16, "above_valence_edge_in_r2scan_ev": 3.92}], "vertical_levels": [{"from_charge": "+1", "to_charge": "0", "above_valence_edge_in_hse06_ev": 2.8, "below_conduction_edge_in_hse06_ev": 3.18}, {"from_charge": "0", "to_charge": "+1", "above_valence_edge_in_hse06_ev": -0.2, "below_conduction_edge_in_hse06_ev": 6.17, "notes_on_hse06": ["Here it lies within the valence band."]}, {"from_charge": "0", "to_charge": "−1", "above_valence_edge_in_hse06_ev": 3.54, "below_conduction_edge_in_hse06_ev": 2.44}, {"from_charge": "−1", "to_charge": "0", "above_valence_edge_in_hse06_ev": 0.61, "below_conduction_edge_in_hse06_ev": 5.37}, {"from_charge": "−1", "to_charge": "−2", "above_valence_edge_in_hse06_ev": 6.26, "below_conduction_edge_in_hse06_ev": -0.28, "notes_on_hse06": ["Here it lies within the conduction band."]}, {"from_charge": "−2", "to_charge": "−1", "above_valence_edge_in_hse06_ev": 2.97, "below_conduction_edge_in_hse06_ev": 3.01}], "u_by_charge_in_hse06_ev": {"−1": 2.72}, "states_in_hse06": [{"charge": "+1", "unpaired_electrons": 1, "carriers": "on or beside the defect", "lowest_of_the_charges_tried_at_fermi_levels": "below 1.11 eV", "formation_energy_in_r2scan_ev": 6.59, "correction_included_in_hse06_ev": 0.18, "bonds_of_the_added_Cu": "O at 1.75, O at 1.78, O at 1.81, O at 1.84 Å", "atoms_with_most_spin": [{"atom": "O47", "spin": 0.85, "from_the_added_atom_angstrom": 2.6, "bonds": "Al at 1.84, Al at 1.88 Å"}], "other_minima": [{"uncorrected_energy_over_this_in_hse06_ev": 0.18, "unpaired_electrons": 1, "carriers": "some trapped elsewhere in the film"}, {"uncorrected_energy_over_this_in_hse06_ev": 0.29, "unpaired_electrons": 1}, {"uncorrected_energy_over_this_in_hse06_ev": 0.33, "unpaired_electrons": 3}], "unpaired_electrons_tried_in_either_method": [1, 3], "starts": {"HSE06": 6, "r²SCAN": 28}, "largest_force_ev_per_angstrom": 0.029, "relaxed_positions_of_atoms_that_moved_over_0.15_angstrom": {"Al12": [9.04, 1.53, 7.08], "Al15": [3.57, 0.92, 9.09], "Al17": [1.68, 2.61, 7.03], "Al24": [7.05, 3.03, 1.96], "O47": [8.8, 2.37, 2.14], "O56": [0.57, 1.37, 6.28], "O64": [8.26, 2.83, 4.86], "O71": [8.31, 10.0, 3.83], "O76": [9.76, 9.65, 1.29], "O91": [6.61, 1.77, 3.18], "O94": [9.04, 0.63, 5.54], "O98": [2.71, 1.26, 7.53], "Cu112": [7.91, 1.21, 4.3]}}, {"charge": "0", "unpaired_electrons": 0, "carriers": "on or beside the defect", "lowest_of_the_charges_tried_at_fermi_levels": "above 1.11 eV and below 2.10 eV", "formation_energy_in_r2scan_ev": 6.99, "bonds_of_the_added_Cu": "O at 1.76, O at 1.80, O at 1.82, O at 1.86 Å", "other_minima": [{"uncorrected_energy_over_this_in_hse06_ev": 0.34, "unpaired_electrons": 2}], "unpaired_electrons_tried_in_either_method": [0, 2], "starts": {"HSE06": 3, "r²SCAN": 18}, "largest_force_ev_per_angstrom": 0.017, "relaxed_positions_of_atoms_that_moved_over_0.15_angstrom": {"Al9": [9.13, 4.75, 0.17], "Al12": [9.09, 1.64, 6.83], "Al21": [6.57, 5.17, 10.41], "Al25": [10.33, 2.04, 1.81], "Hf32": [10.24, 10.64, 10.29], "Hf36": [2.08, 3.72, 2.66], "Hf41": [0.57, 6.8, 10.76], "O42": [7.56, 4.25, 0.69], "O46": [4.09, 5.69, 7.66], "O47": [8.68, 2.25, 2.03], "O49": [0.99, 3.12, 8.62], "O55": [9.99, 6.12, 0.8], "O64": [8.42, 2.71, 5.1], "O68": [1.68, 2.61, 4.17], "O70": [1.94, 4.76, 0.26], "O71": [8.25, 9.96, 3.79], "O76": [9.77, 9.66, 1.28], "O77": [8.06, 0.84, 10.45], "O84": [10.09, 3.87, 10.25], "O89": [0.28, 0.43, 3.14], "O90": [10.93, 1.42, 0.22], "O104": [2.55, 3.97, 6.3], "O107": [10.04, 0.64, 8.22], "O109": [11.07, 3.64, 1.66], "Cu112": [7.93, 1.2, 4.24]}}, {"charge": "−1", "unpaired_electrons": 1, "carriers": "on or beside the defect", "lowest_of_the_charges_tried_at_fermi_levels": "above 2.10 eV and below 4.82 eV", "formation_energy_in_r2scan_ev": 8.71, "correction_included_in_hse06_ev": 0.05, "bonds_of_the_added_Cu": "O at 1.90, O at 1.93, O at 1.97, O at 1.99, O at 2.31 Å", "atoms_with_most_spin": [{"atom": "Cu112", "spin": 0.74}], "other_minima": [{"uncorrected_energy_over_this_in_hse06_ev": 0.09, "unpaired_electrons": 1}], "unpaired_electrons_tried_in_either_method": [1], "starts": {"HSE06": 3, "r²SCAN": 16}, "largest_force_ev_per_angstrom": 0.022, "relaxed_positions_of_atoms_that_moved_over_0.15_angstrom": {"Al1": [1.93, 8.32, 5.4], "Al5": [0.56, 0.9, 4.67], "Al9": [9.1, 4.75, 0.14], "Al18": [4.69, 9.61, 6.02], "Al19": [3.37, 9.77, 3.49], "Al21": [6.54, 5.17, 10.4], "Al24": [7.04, 3.02, 1.97], "Al25": [10.26, 2.01, 1.71], "Hf32": [10.2, 10.59, 10.25], "Hf36": [2.05, 3.52, 2.86], "Hf41": [0.58, 6.76, 10.74], "O42": [7.54, 4.24, 0.66], "O45": [2.23, 8.32, 3.71], "O46": [4.11, 5.68, 7.69], "O47": [8.62, 2.28, 2.03], "O53": [7.37, 1.45, 7.21], "O55": [9.99, 6.07, 0.79], "O56": [0.34, 1.45, 6.47], "O63": [2.39, 10.35, 5.06], "O66": [3.96, 0.7, 2.99], "O68": [1.43, 2.38, 4.26], "O70": [1.91, 4.79, 0.13], "O71": [8.23, 9.87, 3.8], "O77": [8.05, 0.87, 10.45], "O84": [10.1, 3.88, 10.25], "O89": [0.17, 0.36, 2.96], "O90": [10.89, 1.41, 0.13], "O91": [6.42, 1.92, 3.26], "O94": [9.48, 0.62, 5.12], "O101": [4.28, 3.37, 4.2], "O104": [2.56, 3.98, 6.26], "O107": [10.02, 0.53, 8.22], "O109": [11.11, 3.59, 1.68], "O111": [4.65, 8.92, 4.36], "Cu112": [8.03, 1.27, 4.03]}}, {"charge": "−2", "unpaired_electrons": 0, "carriers": "on or beside the defect", "lowest_of_the_charges_tried_at_fermi_levels": "above 4.82 eV", "formation_energy_in_r2scan_ev": 12.63, "correction_included_in_hse06_ev": 0.35, "bonds_of_the_added_Cu": "O at 2.00, O at 2.04, O at 2.07, O at 2.26 Å", "other_minima": [{"uncorrected_energy_over_this_in_hse06_ev": 0.15, "unpaired_electrons": 0}, {"uncorrected_energy_over_this_in_hse06_ev": 0.77, "unpaired_electrons": 2, "carriers": "some trapped elsewhere in the film"}], "unpaired_electrons_tried_in_either_method": [0, 2], "starts": {"HSE06": 3, "r²SCAN": 20}, "largest_force_ev_per_angstrom": 0.01, "relaxed_positions_of_atoms_that_moved_over_0.15_angstrom": {"Al1": [1.94, 8.32, 5.43], "Al5": [0.51, 0.85, 4.69], "Al9": [9.1, 4.75, 0.14], "Al12": [9.02, 1.79, 6.36], "Al18": [4.69, 9.61, 6.02], "Al19": [3.36, 9.76, 3.51], "Al20": [8.35, 9.05, 2.27], "Al21": [6.54, 5.17, 10.38], "Al24": [7.05, 3.08, 1.99], "Al25": [10.29, 2.03, 1.76], "Hf32": [10.19, 10.59, 10.38], "Hf36": [2.09, 3.47, 2.93], "Hf41": [0.61, 6.75, 10.74], "O42": [7.53, 4.26, 0.67], "O44": [5.98, 7.05, 2.89], "O45": [2.25, 8.28, 3.74], "O46": [4.15, 5.65, 7.71], "O47": [8.63, 2.32, 2.0], "O53": [7.37, 1.46, 7.12], "O55": [10.04, 6.04, 0.77], "O56": [0.25, 1.4, 6.52], "O60": [0.48, 8.9, 6.26], "O63": [2.36, 10.31, 5.06], "O66": [3.9, 0.72, 3.02], "O68": [1.41, 2.34, 4.34], "O70": [1.92, 4.78, 0.11], "O71": [8.1, 9.57, 3.9], "O77": [8.03, 0.89, 10.51], "O78": [5.03, 0.66, 5.49], "O84": [10.09, 3.86, 10.26], "O89": [0.21, 0.35, 2.95], "O90": [10.92, 1.43, 0.18], "O91": [6.28, 1.99, 3.13], "O92": [1.54, 6.67, 6.32], "O94": [9.48, 0.57, 5.06], "O95": [8.78, 8.69, 6.46], "O101": [4.23, 3.38, 4.22], "O104": [2.55, 3.97, 6.29], "O105": [8.45, 7.28, 2.31], "O107": [10.13, 0.37, 8.41], "O109": [11.14, 3.59, 1.73], "Cu112": [8.0, 0.93, 3.39]}}]}